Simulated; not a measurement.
{"formula": "CaFe3Si2O8(OH)", "space_group": "P2_1/c", "property": "a calculation that gave no result", "of": {"calculation": "magnetocrystalline anisotropy", "settings": {"functional": "r2SCAN", "self-consistent": false}}, "method": {"name": "magnetocrystalline anisotropy, for the crystal as relaxed in r²SCAN+U (U = 2.5 eV on Fe)", "program": "dft"}, "notes": ["The remaining notes are on the crystal's structure and ground state.", "In our tests on oxides, the gap in r²SCAN with a U missed measured ones by 0.5 eV on average, and was about as often too wide as too narrow.", "r²SCAN+U can choose the wrong magnetic order, or give one to a crystal that really has none."], "caution": "The crystal's structure or ground state is in some doubt; see the notes after the results.", "structure": {"cell": {"a": 5.885, "b": 8.797, "c": 13.022, "beta": 90.4}, "sites": [["Ca", "4e", 0.2454, 0.1299, 0.1879], ["Fe", "4e", 0.005, 0.5486, 0.8898], ["Fe", "4e", 0.2486, 0.2415, 0.9421], ["Fe", "4e", 0.4928, 0.5531, 0.8895], ["H", "4e", 0.2585, 0.0671, 0.7732], ["Si", "4e", 0.2485, 0.6308, 0.4592], ["Si", "4e", 0.253, 0.7274, 0.6793], ["O", "4e", 0.0171, 0.7279, 0.4363], ["O", "4e", 0.0204, 0.6722, 0.1713], ["O", "4e", 0.2453, 0.0279, 0.8991], ["O", "4e", 0.2542, 0.6011, 0.5846], ["O", "4e", 0.2582, 0.609, 0.7771], ["O", "4e", 0.26, 0.1103, 0.7033], ["O", "4e", 0.2699, 0.0314, 0.4902], ["O", "4e", 0.4813, 0.6676, 0.1707], ["O", "4e", 0.4812, 0.7257, 0.4338]], "relaxed_in": "r²SCAN+U (U = 2.5 eV on Fe)", "starting_structure": "a measured one from the Crystallography Open Database"}, "ground_state": {"method": "r²SCAN+U", "program": "dft", "energy_above_hull_meV_per_atom": 0, "magnetic_order": "antiferromagnetic"}, "notes_on_the_results": {"notes": ["The anisotropy is not settled, since the spins' response to spin–orbit coupling comes out unstable. An unstable response may be the method's fault, or the calculated collinear order may be no minimum.", "The remaining notes are on the crystal's structure and ground state.", "The lowest calculated mixture of competing phases rests on the fitted energy of Fe, with which that metal's compounds are usually off by 0.1 eV for each of its atoms, and seldom by over 0.3. Alloys and other metal-rich compounds of Fe are left out in r²SCAN+U, and one of them might lower the mixture."]}, "run_times": {"this_calculation": ["r²SCAN single point with force-theorem magnetic anisotropy, stopped by an error, 3 runs (64 atoms, 16 k-points, spin-polarised): 9.8 to 15 min each on 16 vCPUs (Intel Xeon), summing to 39 min."]}}